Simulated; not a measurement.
{"formula": "SiC", "space_group": "P6_3mc", "property": "a dopant's or impurity's charge states, levels and formation energy", "of": {"defect": "Cu on C's site", "site": ["C", "2a", 0, 0, 0.1874]}, "series": ["Guests on C's site in SiC (P6_3mc)", "Cu on C's site in different crystals"], "results": {"r²SCAN": {"method": {"name": "r²SCAN supercell at one k-point, searched from several starting structures in PBEsol, corrected for its size, and set against HSE06's band edges, with the energies of the states that are stable or nearly so from a larger supercell of 184 atoms", "program": "VASP 6.6.1 for the supercells and the alignment of the band edges, and our DFT code for the host's permittivities, gap in HSE06 and competing phases, with our own scripts for the search, the relaxations and the size correction", "known_error": "As it's run here, against 45 measured levels of 3d metals on a site (19 in Si or Ge), this method was 0.21 eV off on average, or 17% of the gap (101% at worst), and mostly too high, where guessing mid-gap is 24% off. Any that it didn't find in the gap (8) count as at its edge. That missed our pass mark, since it often mistook the change from one guest to another. As it's run here, 30 levels of 3d metals were 0.19 eV from measured ones on average, or 22% of their mean depth, and mostly too high. Any that it didn't find in the gap (1) count as at its edge. The tests of the method as it's run here weren't blind: the calculation, and our rules for which values count, were refined after results on those cases had been seen, though nothing was fitted to them. With earlier builds and no larger supercell, a blind test passed our mark on 28 levels of Ti to Cu, nearly all in tetrahedral semiconductors, whose depths were 0.18 eV from measured ones on average (21% of the mean depth), though both in gaps of over 3.5 eV were 0.8 eV too high. Formation energies were checked only for 8 interstitial 3d metals in Si, and were 0.43 eV (16%) from measured ones on average, and mostly too low.", "formation_energies": "They are VASP's, all lowered by 0.04 eV, which is our DFT code's difference from it on single points at a charge of +1, each with its own elements. That is because VASP's PAW files here are lighter."}, "values": {"host_band_gap_in_HSE06_eV": 3.14, "stable_charges": [3, 2, 1, 0, -1, -2], "further_charges_may_be_stable": true, "transition_levels": [{"charges": "+3/+2", "above_valence_band_eV": 1.22, "below_conduction_band_eV": 1.92}, {"charges": "+2/+1", "above_valence_band_eV": 1.34, "below_conduction_band_eV": 1.79}, {"charges": "+1/0", "above_valence_band_eV": 1.87, "below_conduction_band_eV": 1.27}, {"charges": "0/-1", "above_valence_band_eV": 2.69, "below_conduction_band_eV": 0.45}, {"charges": "-1/-2", "above_valence_band_eV": 3.08, "below_conduction_band_eV": 0.06}], "formation_energy_with_fermi_level_at_valence_band_top_eV": {"+3": 1.68, "+2": 2.9, "+1": 4.25, "0": 6.12, "-1": 8.8, "-2": 11.88, "-3": 15.64}, "formation_energy_with_fermi_level_in_mid_gap_eV": 5.82, "growth_for_these_energies": {"favours_the_defect": "most", "chemical_potentials_from_elements_at_0_K_eV": {"Cu": -0.1, "C": -0.59}, "in_equilibrium_with": ["elemental Si", "solid Cu₄Si from our own calculations"]}, "unpaired_electrons": {"+3": 0, "+2": 1, "+1": null, "0": null, "-1": null, "-2": 1}, "capture_of_a_carrier": {"charge_before": 2, "captures": "electron", "zero_phonon_line_eV": 1.79, "relaxation_energy_eV": 0.49, "mean_phonon_energy_meV": 62, "huang_rhys_factor": 7.8, "classical_barrier_to_nonradiative_capture_eV": 0.88, "emission_peak_if_radiative_eV": 1.31, "emission_width_at_300_K_eV": 0.45}}, "bader_charges": {"method": "Bader's partition of r²SCAN's density in our DFT code, on VASP's structures and spins, in units of e. They are usually much smaller than formal charges.", "by_the_cell's_charge": {"+3": {"guest": -0.37, "atom_that_it_replaces": -2.89, "nearest_neighbours": [{"element": "Si", "count": 4, "mean_charge": 2.63, "in_the_perfect_crystal": 2.89}, {"element": "C", "count": 3, "mean_charge": -2.85, "in_the_perfect_crystal": -2.89}]}, "+2": {"guest": -0.88, "atom_that_it_replaces": -2.89, "nearest_neighbours": [{"element": "Si", "count": 4, "mean_charge": 2.58, "in_the_perfect_crystal": 2.89}]}, "+1": {"guest": -1.19, "atom_that_it_replaces": -2.89, "nearest_neighbours": [{"element": "Si", "count": 4, "mean_charge": 2.54, "in_the_perfect_crystal": 2.89}]}, "0": {"guest": -1.56, "atom_that_it_replaces": -2.89, "nearest_neighbours": [{"element": "Si", "count": 4, "mean_charge": 2.51, "in_the_perfect_crystal": 2.89}]}, "−1": {"guest": -1.78, "atom_that_it_replaces": -2.89, "nearest_neighbours": [{"element": "Si", "count": 4, "mean_charge": 2.44, "in_the_perfect_crystal": 2.89}]}, "−2": {"guest": -2.07, "atom_that_it_replaces": -2.89, "nearest_neighbours": [{"element": "Si", "count": 4, "mean_charge": 2.41, "in_the_perfect_crystal": 2.89}]}}}, "second_code": {"method": "Our DFT code repeated the stable states in r²SCAN as single points on VASP's structures and spins, with its own PAW files and its own energies of the elements. It then searched each for a lower electronic state, with the spin free and the atoms held. The structures, the band edges, any change in a larger supercell and any hydrogen-like estimate are taken from the first calculation, so those aren't checked.", "levels_above_valence_band": {"(+3/+2)": {"VASP_eV": 1.22, "dft_eV": 1.24, "difference_as_percent_of_the_gap": 0.7}, "(+2/+1)": {"VASP_eV": 1.34, "dft_eV": 1.35, "difference_as_percent_of_the_gap": 0.3}, "(+1/0)": {"VASP_eV": 1.87, "dft_eV": 1.86, "difference_as_percent_of_the_gap": -0.2}, "(0/−1)": {"VASP_eV": 2.69, "dft_eV": 2.66, "difference_as_percent_of_the_gap": -0.8}, "(−1/−2)": {"VASP_eV": 3.08, "dft_eV": 3.06, "difference_as_percent_of_the_gap": -0.7}}, "formation_energy_from_the_elements_in_mid_gap": {"VASP_eV": 6.34, "dft_eV": 6.3, "difference_as_percent": -0.6}, "search_by_charge": {"+3": "It found no state more than 0.05 eV lower.", "+2": "It found no state more than 0.05 eV lower.", "+1": "It found no state more than 0.05 eV lower.", "0": "It found no state more than 0.05 eV lower.", "−1": "It found no state more than 0.05 eV lower.", "−2": "It found no state more than 0.05 eV lower."}}, "g0w0": {"method": "Our DFT code ran G₀W₀ from r²SCAN, without spin–orbit coupling, on the host's own cell, with a k-mesh of 6×6×2, and on the defect's closed shells, with the supercell's 96 sites and one k-point. A closed shell's quasiparticle gives the level with the atoms held, and our own code corrects that for the cell's size, taking its charge as a point. VASP's energy of the relaxation that follows is added where an electron leaves, and subtracted where one arrives. A level that takes several electrons at once is the mean of its steps. These levels weren't converged in the cell's size or checked against measurements, and a d or f level can depend strongly on the functional from which G₀W₀ starts.", "host's_gap_eV": 3.47, "levels": {"(+3/+2)": {"r²SCAN's_level_as_percent_of_HSE06's_gap": 39, "G₀W₀'s_level_above_its_valence_band_eV": 1.21, "as_percent_of_its_gap": 35, "steps": [{"from_charge": 3, "to_charge": 2, "G₀W₀'s_level_with_the_atoms_held_eV": 1.5, "r²SCAN's_relaxation_energy_eV": 0.48, "change_in_a_larger_supercell_eV": 0.19}]}, "(−1/−2)": {"r²SCAN's_level_as_percent_of_HSE06's_gap": 98, "G₀W₀'s_level_above_its_valence_band_eV": 3.13, "as_percent_of_its_gap": 90, "steps": [{"from_charge": -1, "to_charge": -2, "G₀W₀'s_level_with_the_atoms_held_eV": 3.66, "r²SCAN's_relaxation_energy_eV": 0.41, "change_in_a_larger_supercell_eV": -0.12}]}}}}, "HSE06": {"method": {"name": "HSE06 supercell at one k-point, with the atoms relaxed from where r²SCAN left them after a search in PBEsol, and corrected for its size, with r²SCAN's changes of energy in a larger supercell of 184 atoms", "program": "Our DFT code, after the semilocal runs in VASP 6.6.1, with our own scripts for the search, the relaxations and the size correction", "known_error": "As it's run here, against 45 measured levels of 3d metals on a site (19 in Si or Ge), this method was 0.18 eV off on average, or 16% of the gap (101% at worst), where guessing mid-gap is 24% off. Any that it didn't find in the gap (7) count as at its edge. That missed our pass mark, since it often mistook the change from one guest to another. As it's run here, 30 levels of 3d metals were 0.18 eV from measured ones on average, or 21% of their mean depth. Any that it didn't find in the gap (5) count as at its edge. The tests of the method as it's run here weren't blind: the calculation, and our rules for which values count, were refined after results on those cases had been seen, though nothing was fitted to them."}, "values": {"host_band_gap_eV": 3.14, "stable_charges": [3, 2, 1, 0, -1, -2], "further_charges_may_be_stable": true, "transition_levels": [{"charges": "+3/+2", "above_valence_band_eV": 1.29, "below_conduction_band_eV": 1.85}, {"charges": "+2/+1", "above_valence_band_eV": 1.3, "below_conduction_band_eV": 1.84}, {"charges": "+1/0", "above_valence_band_eV": 1.8, "below_conduction_band_eV": 1.34}, {"charges": "0/-1", "above_valence_band_eV": 2.53, "below_conduction_band_eV": 0.61}, {"charges": "-1/-2", "above_valence_band_eV": 3.04, "below_conduction_band_eV": 0.1}], "capture_of_a_carrier": {"charge_before": 0, "captures": "hole", "zero_phonon_line_eV": 1.8, "relaxation_energy_eV": 0.46, "mean_phonon_energy_meV": 69, "huang_rhys_factor": 6.7, "classical_barrier_to_nonradiative_capture_eV": 0.96, "emission_peak_if_radiative_eV": 1.34, "emission_width_at_300_K_eV": 0.45}}}, "DD-RSH-CAM": {"method": {"name": "DD-RSH-CAM supercell at one k-point, with the atoms relaxed from where r²SCAN left them after a search in PBEsol, and corrected for its size, with r²SCAN's changes of energy in a larger supercell of 184 atoms", "program": "Our DFT code, after the semilocal runs in VASP 6.6.1, with our own scripts for the search, the relaxations and the size correction", "known_error": "As it's run here, against 42 measured levels of 3d metals on a site (19 in Si or Ge), this method was 0.23 eV off on average, or 19% of the gap (89% at worst), where guessing mid-gap is 24% off. Any that it didn't find in the gap (7) count as at its edge. That missed our pass mark, since it often mistook the change from one guest to another. It gave no value for 3 more. As it's run here, 27 levels of 3d metals were 0.44 eV from measured ones on average, or 51% of their mean depth. We count that as a miss. Any that it didn't find in the gap (7) count as at its edge. It gave no value for 3 more, which may be the harder ones. The tests of the method as it's run here weren't blind: the calculation, and our rules for which values count, were refined after results on those cases had been seen, though nothing was fitted to them."}, "values": {"host_band_gap_eV": 3.34, "stable_charges": [3, 2, 1, 0, -1, -2], "further_charges_may_be_stable": true, "transition_levels": [{"charges": "+3/+2", "above_valence_band_eV": 1.52, "below_conduction_band_eV": 1.82}, {"charges": "+2/+1", "above_valence_band_eV": 1.52, "below_conduction_band_eV": 1.81}, {"charges": "+1/0", "above_valence_band_eV": 2.01, "below_conduction_band_eV": 1.33}, {"charges": "0/-1", "above_valence_band_eV": 2.72, "below_conduction_band_eV": 0.61}, {"charges": "-1/-2", "above_valence_band_eV": 3.23, "below_conduction_band_eV": 0.11}], "capture_of_a_carrier": {"charge_before": 2, "captures": "electron", "zero_phonon_line_eV": 1.81, "relaxation_energy_eV": 0.52, "mean_phonon_energy_meV": 62, "huang_rhys_factor": 8.4, "classical_barrier_to_nonradiative_capture_eV": 0.8, "emission_peak_if_radiative_eV": 1.29, "emission_width_at_300_K_eV": 0.46}}}}, "agreement": "The functionals r²SCAN, HSE06 and DD-RSH-CAM agree that this defect can turn positive (a donor level) or negative (an acceptor level), and that it is stable at a charge of +3, +2, +1, 0, −1 and −2. A level counts here however deep it is, and needn't dope the crystal. Further charges may be stable in each. Of the levels that can be compared, (+3/+2) differs most: r²SCAN, HSE06 and DD-RSH-CAM put it 39%, 41% and 46% of the way up their gaps, and differ by 7% of the gap. These results aren't independent: the hybrids start from r²SCAN's structures and spins, or from each other's, and try no other charge, and r²SCAN takes HSE06's band edges.", "formation_energy_from_the_elements_in_mid_gap": {"about": "The guest comes from its element at 0 K, and any atom that it replaces returns to its own, so no compound limits their chemical potentials. The Fermi level is in the middle of HSE06's gap, and each method has its own lowest charge there. The elements have r²SCAN's structures and magnetic orders in each method, but for weak moments and moves worth under 0.05 eV, and any change that r²SCAN found in a larger supercell is added in each. Unless it's noted otherwise, the r²SCAN and rev-vdW-DF2 values are VASP's, shifted by our DFT code's difference from it on single points in r²SCAN. The HSE06 value comes from the same code and supercells as its levels, with no dispersion forces. The rev-vdW-DF2 value comes from single points in VASP on r²SCAN's structures and spins, at each charge within 0.5 eV of the lowest in r²SCAN. HSE06's and rev-vdW-DF2's formation energies haven't been checked against measurements.", "r²SCAN": {"program": "VASP, shifted towards our DFT code", "charge": 1, "energy_eV": 6.3}, "HSE06": {"program": "our DFT code", "charge": 1, "energy_eV": 6.58, "by_charge_with_fermi_level_at_valence_band_top_eV": {"+3": 2.43, "+2": 3.71, "+1": 5.01, "0": 6.81, "−1": 9.34, "−2": 12.38}}, "rev-vdW-DF2": {"program": "VASP, shifted towards our DFT code", "charge": 1, "energy_eV": 6.17}, "agreement": {"on_the_sign": "they agree", "spread_eV": 0.41, "spread_as_percent_of_the_mean_size": 6}}, "explaining_quantities": {"about": "These are for the first supercell, and the charges that came out stable, except those whose energy is only an estimate. Each functional relaxes from the last one's structure, and stops once it's predicted to gain under 8 meV more (16 in r²SCAN, after its first step), so distances may be a few hundredths of an Å off its own minimum, or still the last one's. One k-point can split bonds that should be equal, by as much as 6% for a soft centre in a narrow gap, and so a splitting of that size doesn't show a real distortion. A guest's move off its site may be false too. Orbitals are Kohn–Sham ones at the supercell's one k-point, which misses the band edges, and count from that functional's own valence-band top with no correction for the cell's charge, so they aren't transition levels. The nearest atoms needn't all be bonded.", "host_band_edges_on_r²SCAN's_structure_with_the_mean_potentials_aligned": {"r²SCAN": {"valence_band_top_eV": 0.0, "conduction_band_bottom_eV": 2.61}, "HSE06": {"valence_band_top_eV": -0.48, "conduction_band_bottom_eV": 2.66}}, "host_static_permittivity_in_r²SCAN_principal_values": [9.8, 9.8, 10.4], "r²SCAN": {"moments_and_shares": "within VASP's atomic spheres", "nearest_atoms_of_the_replaced_atom_Å": {"Si": [1.89, 1.89, 1.89, 1.89]}, "by_charge": {"+3": {"no_atom_moved_in_this_functional": true, "nearest_atoms_Å": {"Si": [2.27, 2.29, 2.3, 2.32], "C": [2.69, 2.69, 2.72]}, "guest_off_its_site_Å": 0.53, "largest_move_of_a_host_atom_Å": 0.91, "the_cell's_moment_μB": 0, "highest_filled_orbital": {"eV": -0.36, "percent_on_the_guest": 1}, "lowest_empty_orbital": {"eV": 1.65, "percent_on_the_guest": 30}}, "+2": {"no_atom_moved_in_this_functional": true, "nearest_atoms_Å": {"Si": [2.16, 2.18, 2.24, 2.24]}, "guest_off_its_site_Å": 0.27, "largest_move_of_a_host_atom_Å": 0.47, "the_cell's_moment_μB": 1, "moment_on_the_guest_μB": 0.15, "highest_filled_orbital": {"eV": 0.9, "percent_on_the_guest": 30}, "lowest_empty_orbital": {"eV": 1.64, "percent_on_the_guest": 34}}, "+1": {"is_settled": false, "no_atom_moved_in_this_functional": true, "nearest_atoms_Å": {"Si": [2.14, 2.14, 2.15, 2.21]}, "guest_off_its_site_Å": 0.2, "largest_move_of_a_host_atom_Å": 0.33, "the_cell's_moment_μB": 2, "moment_on_the_guest_μB": 0.34, "highest_filled_orbital": {"eV": 1.12, "percent_on_the_guest": 32}, "lowest_empty_orbital": {"eV": 1.88, "percent_on_the_guest": 34}}, "0": {"is_settled": false, "nearest_atoms_Å": {"Si": [2.11, 2.11, 2.11, 2.11]}, "guest_off_its_site_Å": 0.01, "largest_move_of_a_host_atom_Å": 0.23, "the_cell's_moment_μB": 3, "moment_on_the_guest_μB": 0.54, "highest_filled_orbital": {"eV": 1.35, "percent_on_the_guest": 33}, "lowest_empty_orbital": {"eV": 2.15, "percent_on_the_guest": 33}}, "-1": {"is_settled": false, "nearest_atoms_Å": {"Si": [2.06, 2.06, 2.06, 2.12]}, "guest_off_its_site_Å": 0.27, "largest_move_of_a_host_atom_Å": 0.26, "the_cell's_moment_μB": 0, "highest_filled_orbital": {"eV": 1.66, "percent_on_the_guest": 33}, "lowest_empty_orbital": {"eV": 2.48, "percent_on_the_guest": 37}}, "-2": {"nearest_atoms_Å": {"Si": [2.04, 2.05, 2.05, 2.05]}, "guest_off_its_site_Å": 0.05, "largest_move_of_a_host_atom_Å": 0.21, "the_cell's_moment_μB": 1, "moment_on_the_guest_μB": 0.19, "highest_filled_orbital": {"eV": 2.01, "percent_on_the_guest": 34}, "lowest_empty_orbital": {"eV": 2.64, "percent_on_the_guest": 35}}}}, "HSE06": {"moments_and_shares": "Hirshfeld's and Voronoi's, in our DFT code", "nearest_atoms_of_the_replaced_atom_Å": {"Si": [1.89, 1.89, 1.89, 1.89]}, "by_charge": {"+3": {"nearest_atoms_Å": {"Si": [2.28, 2.33, 2.34, 2.34], "C": [2.69, 2.69, 2.71]}, "guest_off_its_site_Å": 0.54, "largest_move_of_a_host_atom_Å": 0.94, "the_cell's_moment_μB": 0, "highest_filled_orbital": {"eV": -0.37, "percent_on_the_guest": 0}, "lowest_empty_orbital": {"eV": 2.36, "percent_on_the_guest": 18}}, "+2": {"nearest_atoms_Å": {"Si": [2.16, 2.19, 2.27, 2.27]}, "guest_off_its_site_Å": 0.29, "largest_move_of_a_host_atom_Å": 0.49, "the_cell's_moment_μB": 1, "moment_on_the_guest_μB": 0.19, "highest_filled_orbital": {"eV": 1.12, "percent_on_the_guest": 20}, "lowest_empty_orbital": {"eV": 2.27, "percent_on_the_guest": 19}}, "+1": {"nearest_atoms_Å": {"Si": [2.15, 2.15, 2.15, 2.23]}, "guest_off_its_site_Å": 0.22, "largest_move_of_a_host_atom_Å": 0.35, "the_cell's_moment_μB": 2, "moment_on_the_guest_μB": 0.4, "highest_filled_orbital": {"eV": 1.25, "percent_on_the_guest": 22}, "lowest_empty_orbital": {"eV": 2.48, "percent_on_the_guest": 19}}, "0": {"nearest_atoms_Å": {"Si": [2.13, 2.13, 2.13, 2.13]}, "guest_off_its_site_Å": 0.02, "largest_move_of_a_host_atom_Å": 0.26, "the_cell's_moment_μB": 3, "moment_on_the_guest_μB": 0.63, "highest_filled_orbital": {"eV": 1.51, "percent_on_the_guest": 22}, "lowest_empty_orbital": {"eV": 2.78, "percent_on_the_guest": 19}}, "-1": {"nearest_atoms_Å": {"Si": [2.07, 2.07, 2.08, 2.14]}, "guest_off_its_site_Å": 0.29, "largest_move_of_a_host_atom_Å": 0.28, "the_cell's_moment_μB": 0, "highest_filled_orbital": {"eV": 1.8, "percent_on_the_guest": 21}, "lowest_empty_orbital": {"eV": 3.19, "percent_on_the_guest": 21}}, "-2": {"nearest_atoms_Å": {"Si": [2.06, 2.06, 2.07, 2.07]}, "guest_off_its_site_Å": 0.06, "largest_move_of_a_host_atom_Å": 0.23, "the_cell's_moment_μB": 1, "moment_on_the_guest_μB": 0.22, "highest_filled_orbital": {"eV": 2.17, "percent_on_the_guest": 21}, "lowest_empty_orbital": {"eV": 3.29, "percent_on_the_guest": 20}}}}, "DD-RSH-CAM": {"moments_and_shares": "Hirshfeld's and Voronoi's, in our DFT code", "nearest_atoms_of_the_replaced_atom_Å": {"Si": [1.89, 1.89, 1.89, 1.89]}, "by_charge": {"+3": {"nearest_atoms_Å": {"Si": [2.28, 2.33, 2.34, 2.34], "C": [2.69, 2.69, 2.71]}, "guest_off_its_site_Å": 0.55, "largest_move_of_a_host_atom_Å": 0.94, "the_cell's_moment_μB": 0, "highest_filled_orbital": {"eV": -0.37, "percent_on_the_guest": 0}, "lowest_empty_orbital": {"eV": 2.63, "percent_on_the_guest": 17}}, "+2": {"nearest_atoms_Å": {"Si": [2.17, 2.2, 2.28, 2.28]}, "guest_off_its_site_Å": 0.3, "largest_move_of_a_host_atom_Å": 0.5, "the_cell's_moment_μB": 1, "moment_on_the_guest_μB": 0.18, "highest_filled_orbital": {"eV": 1.24, "percent_on_the_guest": 20}, "lowest_empty_orbital": {"eV": 2.63, "percent_on_the_guest": 18}}, "+1": {"nearest_atoms_Å": {"Si": [2.16, 2.16, 2.16, 2.24]}, "guest_off_its_site_Å": 0.22, "largest_move_of_a_host_atom_Å": 0.36, "the_cell's_moment_μB": 2, "moment_on_the_guest_μB": 0.39, "highest_filled_orbital": {"eV": 1.36, "percent_on_the_guest": 21}, "lowest_empty_orbital": {"eV": 2.82, "percent_on_the_guest": 18}}, "0": {"nearest_atoms_Å": {"Si": [2.13, 2.13, 2.13, 2.13]}, "guest_off_its_site_Å": 0.02, "largest_move_of_a_host_atom_Å": 0.26, "the_cell's_moment_μB": 3, "moment_on_the_guest_μB": 0.61, "highest_filled_orbital": {"eV": 1.59, "percent_on_the_guest": 21}, "lowest_empty_orbital": {"eV": 3.09, "percent_on_the_guest": 18}}, "-1": {"nearest_atoms_Å": {"Si": [2.08, 2.08, 2.08, 2.15]}, "guest_off_its_site_Å": 0.31, "largest_move_of_a_host_atom_Å": 0.29, "the_cell's_moment_μB": 0, "highest_filled_orbital": {"eV": 1.87, "percent_on_the_guest": 19}, "lowest_empty_orbital": {"eV": 3.51, "percent_on_the_guest": 19}}, "-2": {"nearest_atoms_Å": {"Si": [2.06, 2.07, 2.07, 2.07]}, "guest_off_its_site_Å": 0.06, "largest_move_of_a_host_atom_Å": 0.23, "the_cell's_moment_μB": 1, "moment_on_the_guest_μB": 0.22, "highest_filled_orbital": {"eV": 2.24, "percent_on_the_guest": 20}, "lowest_empty_orbital": {"eV": 3.58, "percent_on_the_guest": 19}}}}}, "structure": {"host": {"relaxed_in": "r²SCAN", "relaxed_by": "our DFT code", "cell": {"a": 3.078, "c": 10.077}, "sites": [["Si", "2a", 0, 0, 0], ["Si", "2b", "1/3", "2/3", 0.2501], ["C", "2a", 0, 0, 0.1874], ["C", "2b", "1/3", "2/3", 0.4381]], "starting_structure": "a calculated one from the Alexandria database"}, "defect_in_r²SCAN": {"supercell_vectors_Å": [[0.0, 0.0, 10.077], [9.233, 5.331, 0.0], [0.0, 10.662, 0.0]], "the_16_nearest_atoms_from_the_guest_by_charge_Å": {"+3": [["Si", -0.02, 0.02, -2.27], ["Si", 1.66, -0.96, 1.25], ["Si", -1.69, -0.95, 1.24], ["Si", -0.03, 1.95, 1.24], ["C", -0.02, -1.79, -2.0], ["C", 1.55, 0.92, -2.0], ["C", -1.59, 0.92, -2.01], ["C", 1.51, -2.66, 0.53], ["C", 3.06, 0.02, 0.53], ["C", -1.55, -2.66, 0.53], ["C", 1.52, 2.68, 0.53], ["C", -3.1, 0.03, 0.52], ["C", -1.57, 2.68, 0.52], ["Si", 1.54, -2.65, -1.37], ["Si", 3.07, 0.0, -1.36], ["Si", -1.58, -2.65, -1.37]], "+2": [["Si", -1.66, -0.96, 1.0], ["Si", 0.24, 0.15, -2.16], ["Si", 0.19, 2.06, 0.86], ["Si", 1.87, -0.87, 0.87], ["C", 0.18, -1.69, -2.34], ["C", -1.38, 1.0, -2.34], ["C", -2.96, 0.1, 0.19], ["C", -1.4, -2.62, 0.19], ["C", 1.69, -2.58, 0.17], ["C", -1.39, 2.75, 0.17], ["C", 1.8, 1.04, -2.42], ["C", -1.43, -0.82, 2.81], ["C", 3.27, 0.1, 0.17], ["C", 1.73, 2.78, 0.17], ["C", 0.16, 1.87, 2.71], ["C", 1.71, -0.8, 2.72]], "+1, not settled": [["Si", -1.62, -1.12, 0.84], ["Si", 0.21, -0.09, -2.13], ["Si", 0.23, 1.96, 0.85], ["Si", 1.82, -0.98, 0.76], ["C", -1.37, 2.6, 0.09], ["C", -1.38, 0.84, -2.46], ["C", -2.96, -0.06, 0.08], ["C", -1.41, -2.8, 0.08], ["C", 0.17, -1.9, -2.5], ["C", 1.76, 0.85, -2.49], ["C", -1.42, -0.98, 2.68], ["C", 1.75, 2.67, 0.08], ["C", 1.69, -2.72, 0.07], ["Si", 0.15, -0.05, 3.21], ["C", 0.17, 1.76, 2.69], ["C", 3.27, -0.05, 0.07]], "0, not settled": [["Si", -0.01, 1.98, 0.71], ["Si", 1.72, -1.0, 0.71], ["Si", -1.72, -0.99, 0.71], ["Si", 0.0, 0.0, -2.11], ["Si", 0.0, 0.0, 3.11], ["C", 1.57, 2.72, 0.01], ["C", 1.57, 0.91, -2.56], ["C", 3.14, 0.0, 0.01], ["C", -1.57, 0.91, -2.56], ["C", 0.0, -1.82, -2.56], ["C", -3.14, 0.0, 0.01], ["C", -1.57, 2.72, 0.01], ["C", 1.57, -2.72, 0.01], ["C", -1.57, -2.72, 0.01], ["C", 0.0, 1.82, 2.58], ["C", 1.58, -0.91, 2.58]], "-1, not settled": [["Si", 0.33, -0.21, -2.02], ["Si", 0.31, 1.85, 0.85], ["Si", -1.49, -1.17, 0.81], ["Si", 1.76, -0.98, 0.66], ["C", -1.29, 0.75, -2.45], ["C", -1.32, 2.56, 0.09], ["C", -2.92, -0.13, 0.09], ["Si", 0.19, -0.11, 3.17], ["C", -1.39, -1.06, 2.69], ["C", -1.38, -2.9, 0.08], ["C", 1.82, 2.64, 0.08], ["C", 1.83, 0.78, -2.53], ["C", 0.23, 1.74, 2.71], ["C", 0.24, -1.99, -2.54], ["C", 1.75, -1.0, 2.57], ["C", 1.74, -2.78, 0.06]], "-2": [["Si", -1.66, -0.98, 0.68], ["Si", 0.03, 0.05, -2.05], ["Si", 0.1, 1.93, 0.67], ["Si", 1.7, -0.89, 0.71], ["Si", 0.04, 0.02, 3.04], ["C", 1.61, -2.67, 0.0], ["C", -1.5, 2.73, 0.0], ["C", -3.12, 0.02, 0.0], ["C", -1.55, -2.74, 0.0], ["C", 0.05, -1.78, -2.59], ["C", -1.56, -0.9, 2.58], ["C", 0.05, 1.86, 2.56], ["C", -1.54, 0.95, -2.61], ["C", 3.19, 0.02, 0.0], ["C", 1.65, -0.9, 2.59], ["C", 1.62, 0.94, -2.6]]}}}, "notes": {"on all the methods": ["Charges from +3 to −3 were calculated, in a supercell of 96 atoms whose images lie 10.1 Å apart. There, at one mean-value k-point, away from Γ, VASP relaxed 98 defect structures with PBEsol, and then, with r²SCAN, the best at each charge that the defect held. A relaxation stops, often at its first step in the second functional, once it is predicted to gain under 4 meV more in the first or 8 meV in the second (16 after its first step), and that gain is counted. One that runs out of steps may have up to 50 meV left. The size correction (after Kumagai and Oba) uses a static permittivity of 9.8 to 10.4 by axis. Of the structures in PBEsol, 24 began from random distortions on the reported site, at charges of +3, +2, +1, 0, −1 and −2. Where PBEsol left other forms near the best there, the lowest few were relaxed in r²SCAN too. That stage found no clearly lower state that is counted. Since the first supercell's size can decide between close structures, one more of them, at a charge of −1, was relaxed in r²SCAN in a larger one too. No clearly lower state came of that. Each of two sites of C had its own search through the charges. The numbers here are for the site C1, on which the defect costs least in r²SCAN, to within 0.05 eV, at a charge of 0.", "The levels on the other site are only for information, and are from r²SCAN's energies in the first supercell, counted from HSE06's valence-band top. On C2 it costs 0.05 eV more in mid-gap, and has (+3/+2) at 0.91 eV; (+2/+1) at 1.26 eV; (+1/0) at 1.92 eV; (0/−1) at 2.55 eV.", "No charge more positive than +3 was calculated, though it may reach one, so a level may be missing, and the formation energy too high.", "Only the nearest neighbours are listed, so longer bonds may be left out.", "An element's sites are numbered in the order in which the structure lists them.", "Every value leaves out spin–orbit coupling, which in r²SCAN hardly changes the host's gap.", "The host was relaxed with its symmetry kept. On a coarser k-mesh that both codes took, VASP's gap with the supercell's PAW files differs from our DFT code's in HSE06 by +0.004 eV (+0.1%), and in DD-RSH-CAM by +0.027 eV (+0.8%).", "DD-RSH-CAM's share of exact exchange comes from the electronic permittivity in r²SCAN, and wasn't made self-consistent. Fitted to the screening in the random-phase approximation on r²SCAN's bands, its inverse range is 1.45 Å⁻¹.", "The search can still miss a lower structure. In 91 settled defects of a random sample, twelve further random starting structures at each charge that they held lowered the least energy at some Fermi level by over 0.1 eV in 11, in r²SCAN's first supercell. The median of those falls was 0.4 eV (17% of the gap), and the largest 1.9 eV. Counting unstable charges too, 27 of 424 states fell by over 0.1 eV. This record's values include no such further random structures.", "To scale any error here, 0.1 eV is 3.2% of this crystal's gap in HSE06. The tests and other runs of ours that the methods' notes cite mostly used earlier builds of the programs."], "on r²SCAN": ["Aligned by the mean electrostatic potential, HSE06's valence-band top lies 0.48 eV below r²SCAN's, and its conduction-band bottom 0.05 eV above r²SCAN's, whose gap is 2.61 eV with the supercell's settings. Unless it is said below, a deep level stays put while those edges move, so its depth changes by that edge's shift.", "With r²SCAN, VASP also relaxed the states that are stable or nearly so in a larger supercell, of 184 atoms whose images lie 13.0 Å apart, and corrected them likewise. That changed their energies by −0.22 eV at +3, −0.03 eV at +2, 0.00 eV at +1, −0.04 eV at 0, +0.04 eV at −1 and −0.08 eV at −2. The results include those changes, while the structures and the relaxation that follows a capture are the first cell's. Any other charge takes the change of the nearest one that was repeated. Counting from the valence-band top, the first cell alone gave (+3/+2) at 1.03 eV; (+2/+1) at 1.32 eV; (+1/0) at 1.91 eV; (0/−1) at 2.60 eV. A still larger cell might move (+3/+2) and (−1/−2) by up to as much again, either way.", "At a charge of −2, with one unpaired electron and 63% of the atoms' spin on one Cu and two Si, it has 4 Si at 2.05 Å, where C had 4 Si at 1.89 Å. At a charge of −1, it has 4 Si at 2.06 to 2.12 Å, where C had 4 Si at 1.89 Å, and lies 0.3 Å off the site. At a charge of 0, with three unpaired electrons and 32% of the atoms' spin on one Cu, it has 4 Si at 2.11 Å, where C had 4 Si at 1.89 Å. At a charge of +1, with two unpaired electrons and 43% of the atoms' spin on one Cu and one Si, it has 4 Si at 2.14 to 2.21 Å, where C had 4 Si at 1.89 Å. At a charge of +2, with one unpaired electron and 51% of the atoms' spin on one Cu and one Si, it has 4 Si at 2.16 to 2.24 Å, where C had 4 Si at 1.89 Å, and lies 0.3 Å off the site.", "At a charge of +2 the defect can capture an electron from the conduction-band bottom, which frees 1.79 eV. The atoms then move, by 2.0 amu^½ Å in mass-weighted distance, and give 0.49 eV to phonons, so the emission peaks at 1.31 eV. Of that relaxation, 0.09 eV is the correction for the cell's size, mostly for the ions' polarisation beyond it. The motion and its forces are only those within the cell. By the forces that set off that motion, the phonons' mean energy is 62 meV, and so the Huang–Rhys factor is 7.8. That makes the band 0.41 eV wide at half its height in the cold, and 0.45 eV at 300 K. The two states' parabolas cross 0.88 eV up, which is the classical barrier to capture without light. Any error in HSE06's gap passes into these energies. Stiff modes rule the phonons' mean energy, so the Huang–Rhys factor is a lower bound. This isn't the light of a transition within Cu's own d or f shells, which wasn't calculated. In our tests of an earlier version of this method in GaN, emission peaks were 0.15 to 0.9 eV too low, or 4 to 26% of its gap.", "Where Cu has a partly filled d or f shell, its levels are less sure, since r²SCAN misplaces such a shell. The spin isn't settled, since in the first supercell, with no unpaired electrons the charge of +1 lies only about 0.02 eV higher than with two; and with one unpaired electron the charge of 0 lies only about 0.07 eV higher than with three; and with two unpaired electrons the charge of −1 lies only about 0.01 eV higher than with none. That near the conduction-band bottom, and at so high a charge, (−1/−2) may not lie in the gap at all, given the error of the correction for the cell's size.", "The size correction reaches 1.8 eV in the first supercell, so the energy at a charge of +3 and −3 is less sure. The charge +2 is stable by only 0.06 eV, which is within this method's error, so it may not be stable at all. Its structure at a charge of +3 isn't described here, and may differ by bonds that are broken or made. HSE06 often makes so wide a gap too narrow, by a few tenths of an eV or, in the widest, by over 2 eV, so levels may lie further from one edge or both than is given, and one just inside the true gap may be missed. The edges' error also passes into the formation energies of charged states, and of those with a shallow or localised carrier.", "The chemical potentials rest on energies at 0 K in r²SCAN, by our DFT code, of the elements, the host and any competing phases, each relaxed within its symmetry and searched for lower magnetic states in small cells. Those phases were picked from lists of known and predicted crystals by earlier calculations and learned potentials' estimates, so one may have been missed. Unmeasured cells that seem to be only the host with a little of the guest weren't counted.", "The potentials depend on a compound of which our lists have no measured structure. If it isn't really so stable, the defect would usually cost less."], "on HSE06": ["Our DFT code then relaxed the perfect cell and ten of the defect's structures in HSE06, on the same lattice. The perfect cell's atoms hardly moved. The valence-band top and the gap of 3.14 eV are HSE06's by our DFT code for the crystal's own cell, whose atoms were relaxed likewise, but on a k-mesh and with its symmetry kept. That hardly changed the gap.", "At each structure's end our DFT code searched for a lower electronic state, with the net spin free. The atoms were held in that search, so it can miss a state that is lower only once they have moved. For the states that count it found none more than 0.03 eV lower.", "With r²SCAN, VASP also relaxed the states that are stable or nearly so in a larger supercell, of 184 atoms whose images lie 13.0 Å apart, and corrected them likewise. That changed their energies by −0.22 eV at +3, −0.03 eV at +2, 0.00 eV at +1, −0.04 eV at 0, +0.04 eV at −1 and −0.08 eV at −2. HSE06 wasn't run in that cell, and its energies at those charges are given the same changes. A still larger cell might move a level by up to as much again, either way. Any other charge takes the change of the nearest one that was repeated.", "As the Fermi level rises through the gap, the defect's charge goes from +3 to +2, then +1, then 0, then −1, then −2. (+3/+2) lies 1.29 eV above the valence-band top and 1.85 eV below the conduction-band bottom. (+2/+1) lies 1.30 eV above the valence-band top and 1.84 eV below the conduction-band bottom. (+1/0) lies 1.80 eV above the valence-band top and 1.34 eV below the conduction-band bottom. (0/−1) lies 2.53 eV above the valence-band top and 0.61 eV below the conduction-band bottom. (−1/−2) lies 3.04 eV above the valence-band top and 0.10 eV below the conduction-band bottom.", "Counting from the valence-band top, the study from r²SCAN's energies, in the same gap, has (+3/+2) at 1.22 eV; (+2/+1) at 1.34 eV; (+1/0) at 1.87 eV; (0/−1) at 2.69 eV; (−1/−2) at 3.08 eV.", "At a charge of −2, with one unpaired electron and 50% of the atoms' spin on one Cu and two Si, it has 4 Si at 2.06 Å, where C had 4 Si at 1.89 Å. At a charge of −1, it has 4 Si at 2.07 to 2.14 Å, where C had 4 Si at 1.89 Å, and lies 0.3 Å off the site. At a charge of 0, with three unpaired electrons and 57% of the atoms' spin on one Cu and four Si, it has 4 Si at 2.13 Å, where C had 4 Si at 1.89 Å. At a charge of +1, with two unpaired electrons and 54% of the atoms' spin on one Cu and three Si, it has 4 Si at 2.15 to 2.23 Å, where C had 4 Si at 1.89 Å. At a charge of +2, with one unpaired electron and 49% of the atoms' spin on two Si and one Cu, it has 4 Si at 2.16 to 2.27 Å, where C had 4 Si at 1.89 Å, and lies 0.3 Å off the site.", "The defect's own relaxation in HSE06 gained 0.02 eV at +3, 0.01 eV at +2, 0.01 eV at +1, 0.02 eV at 0, 0.01 eV at −1, 0.02 eV at −2 and 0.02 eV at −3.", "At a charge of 0 the defect can capture a hole from the valence-band top, which frees 1.80 eV. The atoms then move, by 2.2 amu^½ Å in mass-weighted distance, and give 0.46 eV to phonons, so the emission peaks at 1.34 eV. Of that relaxation, 0.10 eV is the correction for the cell's size, mostly for the ions' polarisation beyond it. The motion and its forces are only those within the cell. By the forces that set off that motion, the phonons' mean energy is 69 meV, and so the Huang–Rhys factor is 6.7. That makes the band 0.42 eV wide at half its height in the cold, and 0.45 eV at 300 K. The two states' parabolas cross 0.96 eV up, which is the classical barrier to capture without light. Any error in HSE06's gap passes into these energies. Stiff modes rule the phonons' mean energy, so the Huang–Rhys factor is a lower bound. This isn't the light of a transition within Cu's own d or f shells, which wasn't calculated. This hybrid's light, as it's calculated here, wasn't checked against measurement.", "Where Cu has a partly filled d or f shell, its levels are less sure, since its starting structures and spins come from semilocal functionals, and a hybrid too can misplace such a shell. That near the conduction-band bottom, and at so high a charge, (−1/−2) may not lie in the gap at all, given the error of the correction for the cell's size.", "The charge +2 is stable by only 0.01 eV, which is within this method's error, so it may not be stable at all. HSE06 often makes so wide a gap too narrow, by a few tenths of an eV or, in the widest, by over 2 eV, so levels may lie further from one edge or both than is given, and one just inside the true gap may be missed."], "on DD-RSH-CAM": ["Our DFT code then relaxed the perfect cell and ten of the defect's structures in DD-RSH-CAM, on the same lattice. The perfect cell's atoms hardly moved. The valence-band top and the gap of 3.34 eV are DD-RSH-CAM's by our DFT code for the crystal's own cell, whose atoms were relaxed likewise, but on a k-mesh and with its symmetry kept. That hardly changed the gap. DD-RSH-CAM's share of exact exchange falls from 100% at short range to 15% at long range, which is the inverse of the crystal's electronic permittivity, and is half way between at 0.3 Å.", "At each structure's end our DFT code searched for a lower electronic state, with the net spin free. The atoms were held in that search, so it can miss a state that is lower only once they have moved. For the states that count it found none more than 0.03 eV lower.", "With r²SCAN, VASP also relaxed the states that are stable or nearly so in a larger supercell, of 184 atoms whose images lie 13.0 Å apart, and corrected them likewise. That changed their energies by −0.22 eV at +3, −0.03 eV at +2, 0.00 eV at +1, −0.04 eV at 0, +0.04 eV at −1 and −0.08 eV at −2. DD-RSH-CAM wasn't run in that cell, and its energies at those charges are given the same changes. A still larger cell might move a level by up to as much again, either way. Any other charge takes the change of the nearest one that was repeated.", "As the Fermi level rises through the gap, the defect's charge goes from +3 to +2, then +1, then 0, then −1, then −2. (+3/+2) lies 1.52 eV above the valence-band top and 1.82 eV below the conduction-band bottom. (+2/+1) lies 1.52 eV above the valence-band top and 1.81 eV below the conduction-band bottom. (+1/0) lies 2.01 eV above the valence-band top and 1.33 eV below the conduction-band bottom. (0/−1) lies 2.72 eV above the valence-band top and 0.61 eV below the conduction-band bottom. (−1/−2) lies 3.23 eV above the valence-band top and 0.11 eV below the conduction-band bottom.", "Counting from the valence-band top, the study from r²SCAN's energies, in HSE06's gap of 3.1 eV, has (+3/+2) at 1.22 eV; (+2/+1) at 1.34 eV; (+1/0) at 1.87 eV; (0/−1) at 2.69 eV; (−1/−2) at 3.08 eV. That puts (+3/+2) 1.92 eV, (+2/+1) 1.79 eV, (+1/0) 1.27 eV, (0/−1) 0.45 eV and (−1/−2) 0.06 eV below HSE06's conduction-band bottom.", "At a charge of −2, with one unpaired electron and 50% of the atoms' spin on one Cu and two Si, it has 4 Si at 2.07 Å, where C had 4 Si at 1.89 Å. At a charge of −1, it has 4 Si at 2.08 to 2.15 Å, where C had 4 Si at 1.89 Å, and lies 0.3 Å off the site. At a charge of 0, with three unpaired electrons and 56% of the atoms' spin on one Cu and four Si, it has 4 Si at 2.13 Å, where C had 4 Si at 1.89 Å. At a charge of +1, with two unpaired electrons and 53% of the atoms' spin on one Cu and three Si, it has 4 Si at 2.16 to 2.24 Å, where C had 4 Si at 1.89 Å. At a charge of +2, with one unpaired electron and 40% of the atoms' spin on one Si and one Cu, it has 4 Si at 2.17 to 2.28 Å, where C had 4 Si at 1.89 Å, and lies 0.3 Å off the site.", "The defect's own relaxation in DD-RSH-CAM gained 0.03 eV at +3, 0.02 eV at +2, 0.01 eV at +1, 0.02 eV at 0, 0.03 eV at −1, 0.02 eV at −2 and 0.03 eV at −3.", "At a charge of +2 the defect can capture an electron from the conduction-band bottom, which frees 1.81 eV. The atoms then move, by 2.2 amu^½ Å in mass-weighted distance, and give 0.52 eV to phonons, so the emission peaks at 1.29 eV. Of that relaxation, 0.09 eV is the correction for the cell's size, mostly for the ions' polarisation beyond it. The motion and its forces are only those within the cell. By the forces that set off that motion, the phonons' mean energy is 62 meV, and so the Huang–Rhys factor is 8.4. That makes the band 0.43 eV wide at half its height in the cold, and 0.46 eV at 300 K. The two states' parabolas cross 0.80 eV up, which is the classical barrier to capture without light. Any error in DD-RSH-CAM's gap passes into these energies. Stiff modes rule the phonons' mean energy, so the Huang–Rhys factor is a lower bound. This isn't the light of a transition within Cu's own d or f shells, which wasn't calculated. This hybrid's light, as it's calculated here, wasn't checked against measurement.", "Where Cu has a partly filled d or f shell, its levels are less sure, since its starting structures and spins come from semilocal functionals, and a hybrid too can misplace such a shell. That near the conduction-band bottom, and at so high a charge, (−1/−2) may not lie in the gap at all, given the error of the correction for the cell's size.", "The charge +2 is stable by only 0.01 eV, which is within this method's error, so it may not be stable at all."]}, "run_times": ["HSE06 single point, with a search for lower states, in our DFT code (96 atoms): 147 s on 8 vCPUs (AMD EPYC).", "HSE06 relaxation, with a search for lower states, in our DFT code, 2 runs (96 atoms): 65 to 2,716 s each on 8 vCPUs (AMD EPYC, Intel Xeon).", "HSE06 band edges of the host in our DFT code, 2 runs (8 atoms): 6 to 9 s each on 16 vCPUs (AMD EPYC).", "HSE06 relaxation of the host's own cell in our DFT code (8 atoms): 11 s on 8 vCPUs (AMD EPYC).", "HSE06 relaxation, with a search for lower states, in our DFT code, 10 runs (96 atoms): 12 to 43 s each on one H200.", "DD-RSH-CAM single point, with a search for lower states, in our DFT code (96 atoms): 237 s on 8 vCPUs (AMD EPYC).", "DD-RSH-CAM relaxation, with a search for lower states, in our DFT code (96 atoms): 75 s on 8 vCPUs (AMD EPYC).", "DD-RSH-CAM band edges of the host in our DFT code, 2 runs (8 atoms): 7 to 9 s each on 16 vCPUs (AMD EPYC).", "DD-RSH-CAM relaxation of the host's own cell in our DFT code (8 atoms): 19 s on 8 vCPUs (AMD EPYC).", "DD-RSH-CAM relaxation, with a search for lower states, in our DFT code, 10 runs (96 atoms): 22 to 71 s each on one H200.", "HSE06 single point, with a search for lower states, in our DFT code (96 atoms): 15 s on one H200.", "DD-RSH-CAM single point, with a search for lower states, in our DFT code (96 atoms): 24 s on one H200.", "HSE06 single point of a reference in our DFT code, 2 runs (1 to 4 atoms): 16 to 20 s each on 8 vCPUs (AMD EPYC).", "r²SCAN single point, with a search for lower states, in our DFT code, 7 runs (96 atoms): 45 to 118 s each on 8 vCPUs (AMD EPYC).", "r²SCAN single point of a reference in our DFT code, 2 runs (1 to 4 atoms): 4 to 5 s each on 8 vCPUs (AMD EPYC).", "G₀W₀ of the host in our DFT code (8 atoms): 8 s on 16 vCPUs (AMD EPYC).", "G₀W₀ of a doped supercell in our DFT code, 2 runs (96 atoms): 37 to 71 s each on 16 vCPUs (AMD EPYC, Intel Xeon)."]}